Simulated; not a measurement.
{"formula": "C15H14N3O2Pd", "space_group": "P-1", "property": "relaxed structure and formation energy", "method": {"name": "r²SCAN+rVV10", "program": "dft", "known_error": "On molecular and organic crystals with hydrogen in our tests, none with a Hubbard U, it put 14 formation energies 0.1 eV per atom below their measured enthalpies, and made volumes 5% too small, on average. Its competing phases and elements may have used any of our builds. Put on one zero, their energies agreed within 0.13 meV per atom in nine of ten, but about one magnetic run in fifty ended in another state."}, "notes": ["The hull is built from a list of measured and predicted phases of these elements, in the same method. Most of those were relaxed by a learned potential and then loosely by DFT, which in a few left the potential's cell as it was.", "In our tests the cohesive energies of 22 transition metals missed by 0.4 eV per atom on average, and a compound carries its elements' errors in proportion.", "The formation energy leaves out zero-point energy, which matters with so much hydrogen.", "The cohesive energy is relative to free atoms, and not to free molecules.", "An organic compound can lie far above the hull and still keep, since its bonds change only over high barriers.", "The groups are judged by their atoms' distances, and leave out bonds to metals.", "A label such as N1 counts that element's sites, in the structure's order.", "The formation energy is relative to N₂ molecules, H₂ molecules, fcc Pd (ferromagnetic in r²SCAN+rVV10, unlike the real metal; the moments lower that metal by about 10 meV per Pd atom), graphite and O₂ molecules.", "Our list of phases has no other structure of this formula, so none was compared."], "caution": "Some of these results are doubtful; see the notes after them.", "structure": {"cell": {"a": 6.218, "b": 10.137, "c": 11.028, "alpha": 86.79, "beta": 80.43, "gamma": 77.74}, "sites": [["N", "2i", -0.0047, 0.389, 0.2833], ["N", "2i", 0.15, 0.509, 0.6718], ["N", "2i", 0.1434, 0.3314, 0.353], ["H", "2i", 0.0418, 0.1065, 0.5338], ["H", "2i", 0.0142, 0.4443, 0.9055], ["H", "2i", 0.0277, 0.1891, 0.1917], ["H", "2i", 0.1404, 0.7316, 0.4486], ["H", "2i", 0.1201, 0.7626, 0.0179], ["H", "2i", 0.2208, 0.8746, 0.3655], ["H", "2i", 0.1679, 0.6608, 0.2168], ["H", "2i", 0.2513, 0.0257, 0.6863], ["H", "2i", 0.255, 0.3437, 0.058], ["H", "2i", 0.2432, 0.9816, 0.0931], ["H", "2i", 0.2995, 0.6593, 0.9034], ["H", "2i", 0.3514, 0.8182, 0.9296], ["H", "2i", 0.3895, 0.1286, 0.847], ["H", "2i", 0.409, 0.5565, 0.367], ["Pd", "2i", 0.1667, 0.4165, 0.5112], ["C", "2i", 0.1309, 0.8402, 0.4506], ["C", "2i", 0.1937, 0.4204, 0.8797], ["C", "2i", 0.1886, 0.1441, 0.2163], ["C", "2i", 0.2673, 0.2085, 0.3054], ["C", "2i", 0.2875, 0.4482, 0.7594], ["C", "2i", 0.2939, 0.7306, 0.9753], ["C", "2i", 0.3107, 0.0269, 0.1612], ["C", "2i", 0.33, 0.3641, 0.9646], ["C", "2i", 0.3476, 0.6384, 0.1886], ["C", "2i", 0.4074, 0.9775, 0.7153], ["C", "2i", 0.4343, 0.8116, 0.5577], ["C", "2i", 0.4381, 0.6675, 0.0681], ["C", "2i", 0.4725, 0.1424, 0.3426], ["C", "2i", 0.4836, 0.0351, 0.8057], ["C", "2i", 0.5177, 0.419, 0.7257], ["O", "2i", 0.2235, 0.8725, 0.5539], ["O", "2i", 0.4685, 0.2707, 0.5216]], "relaxed_in": "r²SCAN+rVV10", "before_relaxation": {"source": "a measured one from the Crystallography Open Database", "space_group": "P-1", "cell": {"a": 6.629, "b": 10.263, "c": 11.025, "alpha": 85.58, "beta": 80.89, "gamma": 74.61}, "sites": [["N", "2i", 0.0034, 0.3876, 0.2847], ["N", "2i", 0.1425, 0.5101, 0.6716], ["N", "2i", 0.1492, 0.3318, 0.3553], ["H", "2i", 0.0032, 0.1201, 0.5401], ["H", "2i", 0.0539, 0.4307, 0.9009], ["H", "2i", 0.0734, 0.1803, 0.199], ["H", "2i", 0.1566, 0.7366, 0.459], ["H", "2i", 0.1602, 0.7566, 0.0153], ["H", "2i", 0.2165, 0.8555, 0.3757], ["H", "2i", 0.2239, 0.6389, 0.2083], ["H", "2i", 0.2772, 0.0222, 0.6805], ["H", "2i", 0.2783, 0.3388, 0.0427], ["H", "2i", 0.2797, 0.9848, 0.1119], ["H", "2i", 0.3067, 0.6588, 0.9163], ["H", "2i", 0.3474, 0.7999, 0.9315], ["H", "2i", 0.3941, 0.1186, 0.8279], ["H", "2i", 0.4469, 0.5453, 0.3509], ["Pd", "2i", 0.1647, 0.4175, 0.512], ["C", "2i", 0.1436, 0.8322, 0.4533], ["C", "2i", 0.1992, 0.4166, 0.8787], ["C", "2i", 0.2059, 0.1421, 0.2223], ["C", "2i", 0.2769, 0.2073, 0.3097], ["C", "2i", 0.2811, 0.4513, 0.76], ["C", "2i", 0.3022, 0.7251, 0.9742], ["C", "2i", 0.3284, 0.0236, 0.1712], ["C", "2i", 0.3342, 0.361, 0.9634], ["C", "2i", 0.3691, 0.6255, 0.1862], ["C", "2i", 0.4073, 0.98, 0.7054], ["C", "2i", 0.4389, 0.8082, 0.5552], ["C", "2i", 0.4475, 0.6623, 0.0677], ["C", "2i", 0.4729, 0.1421, 0.3482], ["C", "2i", 0.4766, 0.0386, 0.7931], ["C", "2i", 0.4975, 0.4308, 0.728], ["O", "2i", 0.2354, 0.8695, 0.5522], ["O", "2i", 0.4686, 0.275, 0.5211]]}}, "values": {"formation_energy_eV_per_atom": -0.063, "energy_above_hull_meV_per_atom": 258, "cohesive_energy_eV_per_atom": 5.0, "band_gap_eV": 1.72, "gap_is_direct": false, "least_direct_gap_eV": 1.78, "density_g_per_cm3": 1.86, "volume_Å3_per_atom": 9.57, "magnetic_order": "none", "covalent_groups_of_non_metals_per_formula_unit": {"C15H14N3O2": 1}, "dimensions_of_bonding": 0, "is_polar": false, "nearest_neighbours_Å": {"H–C": 1.08, "C–O": 1.23, "N–N": 1.28, "C–C": 1.38, "N–Pd": 2.03}, "neighbours": {"N1": "2 N at 1.28 and 1.32 Å (116° apart)", "N2 and N3": "1 N at 1.28 to 1.32 Å, 1 C at 1.40 to 1.42 Å (N–N–C 111 to 112°) and 1 Pd at 2.03 Å", "H1, H2, H3, H4, H5, H6, H7, H8, H9, H10, H11, H12, H13 and H14": "1 C at 1.08 to 1.09 Å", "Pd": "2 N at 2.03 Å, 1 O at 2.14 Å and 1 Pd at 2.42 Å [PdN₂O, flat, with angles of 89, 97 and 173°]", "C1": "3 H at 1.09 Å and 1 O at 1.44 Å", "C2, C3, C7, C8, C9, C10, C14 and C15": "1 H at 1.08 to 1.09 Å and 2 C at 1.38 to 1.41 Å (C–C–C 118 to 122°)", "C4 and C5": "1 N at 1.40 to 1.42 Å and 2 C at 1.39 to 1.42 Å", "C6": "3 H at 1.09 Å and 1 C at 1.50 Å", "C11": "2 O at 1.23 and 1.33 Å and 1 C at 1.46 Å", "C12 and C13": "3 C at 1.40 to 1.50 Å", "O1": "2 C at 1.33 and 1.44 Å (116° apart)", "O2": "1 C at 1.23 Å and 1 Pd at 2.14 Å (C–O–Pd 126°)"}, "lowest_mixture_of_other_formulas": [{"formula": "C", "share_of_atoms": 0.421}, {"formula": "NH3·H2O", "space_group": "Pbca", "share_of_atoms": 0.4, "formation_energy_eV_per_atom": -0.675}, {"formula": "NH3", "space_group": "P2_13", "share_of_atoms": 0.114, "formation_energy_eV_per_atom": -0.365, "structure_is_from": "the Materials Project"}, {"formula": "CH4", "space_group": "I-43m", "share_of_atoms": 0.036, "formation_energy_eV_per_atom": -0.258, "structure_is_from": "the Materials Project"}, {"formula": "Pd", "share_of_atoms": 0.029}], "energy_above_that_mixture_meV_per_atom": 258}, "measured": ["Measured at 143 K: a = 6.629 Å, b = 10.263 Å, c = 11.025 Å, α = 85.58°, β = 80.89° and γ = 74.61° (Nuricumbo-Escobar et al., Inorganic chemistry, 2007; COD 4339057). The relaxed volume is 6.2% smaller. In the measured cell, the relaxed fractional coordinates put every atom but H within 0.17 Å of its measured place, and every H within 0.39 Å. A measured place of H is often rough, above all where it was found with X-rays, which hardly see H and put it too near the atom that it is bonded to."], "notes_on_the_results": {"notes": ["DFT reaches this structure both by itself and after a learned potential has taken the relaxation's first steps. No distortion of lower symmetry was looked for, except any that an order of spins or orbitals brings, so the crystal may be unstable against one.", "Its volume ends 6% smaller and its cell's a ends 6% shorter than in the measured structure from which it began. The calculation leaves out thermal and zero-point expansion.", "The strongest bonds, judged by their lengths, form separate Pd₂C₃₀O₄N₆H₂₈ groups, and the shortest contact between those is H–H at 2.31 Å. Between atoms other than H it is N–C at 3.20 Å.", "No moments survive from a start with parallel spins.", "The band gap is indirect, from Γ to the zone-boundary point k = (0, 0.5, 0.5). The least direct gap lies at the zone-boundary point k = (0, 0.5, 0). Here k is in the reciprocal axes of the conventional cell.", "In our tests on crystals of molecules, so narrow a gap in r²SCAN+rVV10 was typically 25 to 40% narrower than HSE06's."]}, "run_times": {"relaxation_and_ground_state": ["The learned potential PET-MAD, first guess at the structure, which DFT may not use (70 atoms): 75 s on 4 vCPUs (AMD EPYC).", "r²SCAN+rVV10 single point, 2 runs (70 atoms, spin-polarised): 14 s (12 k-points) and 47 s (16 k-points) on 16 vCPUs.", "r²SCAN+rVV10 relaxation, 5 runs (70 atoms): from 12 s (12 k-points, 2 steps) to 1.9 min (12 k-points, 16 steps) on 16 vCPUs, summing to 3.6 min.", "r²SCAN+rVV10 single point with band energies, 2 runs (70 atoms, 16 k-points): 22 s (bands at 37 k-points) and 32 s (bands at 79 k-points) on 16 vCPUs (Intel Xeon).", "Together these used 93 vCPU-minutes."]}}